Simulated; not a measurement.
{"formula": "CaZn2Cl6", "space_group": "C2/m", "property": "relaxed structure and formation energy", "method": {"name": "r²SCAN+rVV10", "program": "dft", "known_error": "On layered crystals in our tests, it missed measured formation enthalpies by 0.08 eV per atom and volumes by 1.9% on average. Its competing phases and elements may have used any of our builds. Put on one zero, their energies agreed within 0.13 meV per atom in nine of ten, but about one magnetic run in fifty ended in another state."}, "notes": ["The hull is built from a list of measured and predicted phases of these elements, in the same method. Most of those were relaxed by a learned potential and then loosely by DFT, which in a few left the potential's cell as it was.", "A label such as Cl1 counts that element's sites, in the structure's order.", "The formation energy is relative to fcc Ca, hcp Zn and Cl₂ molecules.", "Our list of phases has no other structure of this formula, so none was compared.", "The gap of a halide in r²SCAN+rVV10 is typically 25 to 35% too narrow, by our tests."], "structure": {"cell": {"a": 12.382, "b": 3.82, "c": 9.94, "beta": 93.44}, "sites": [["Ca", "2a", 0, 0, 0], ["Zn", "4i", 0.2793, 0, 0.2859], ["Cl", "4i", 0.101, 0, 0.2466], ["Cl", "4i", 0.1586, 0, 0.6085], ["Cl", "4i", 0.3606, 0, 0.0785]], "relaxed_in": "r²SCAN+rVV10", "before_relaxation": {"source": "a calculated one from the Alexandria database", "space_group": "C2/m", "cell": {"a": 12.769, "b": 3.895, "c": 10.642, "beta": 95.68}, "sites": [["Ca", "2a", 0, 0, 0], ["Zn", "4i", 0.2882, 0, 0.271], ["Cl", "4i", 0.1122, 0, 0.2312], ["Cl", "4i", 0.1522, 0, 0.6265], ["Cl", "4i", 0.3687, 0, 0.0784]]}}, "values": {"formation_energy_eV_per_atom": -1.841, "energy_above_hull_meV_per_atom": 44, "cohesive_energy_eV_per_atom": 3.34, "band_gap_eV": 4.63, "gap_is_direct": false, "least_direct_gap_eV": 4.7, "density_g_per_cm3": 2.71, "volume_Å3_per_atom": 26.07, "magnetic_order": "none", "dimensions_of_bonding": 2, "is_polar": false, "nearest_neighbours_Å": {"Zn–Cl": 2.22, "Ca–Cl": 2.68}, "neighbours": {"Ca": "6 Cl (2 at 2.68 and 4 at 2.72 Å) [CaCl₆ octahedron]", "Zn": "4 Cl (1 at 2.22, 2 at 2.29 and 1 at 2.35 Å) [ZnCl₄ tetrahedron, angles 105 to 113°]", "Cl1": "1 Zn at 2.22 Å and 1 Ca at 2.68 Å", "Cl2": "2 Zn at 2.29 Å (113° apart)", "Cl3": "1 Zn at 2.35 Å and 2 Ca at 2.72 Å"}, "shortest_distances_of_other_pairs_Å": {"Ca–Ca": 3.82, "Zn–Zn": 3.82}, "lowest_mixture_of_other_formulas": [{"formula": "ZnCl2", "space_group": "P4_2/nmc", "share_of_atoms": 0.667, "formation_energy_eV_per_atom": -1.424, "structure_is_from": "the Materials Project"}, {"formula": "CaCl2", "space_group": "Pbca", "share_of_atoms": 0.333, "formation_energy_eV_per_atom": -2.808, "structure_is_by_analogy": true}], "energy_above_that_mixture_meV_per_atom": 44}, "notes_on_the_results": {"notes": ["DFT reaches this structure both by itself and after a learned potential has taken the relaxation's first steps. No distortion of lower symmetry was looked for, except any that an order of spins or orbitals brings, so the crystal may be unstable against one.", "Through its 6 Cl, Ca shares edges with 2 Ca, and corners with 6 Zn. Through its 4 Cl, Zn shares corners with 3 Ca and 2 Zn (Zn–Cl–Zn 113°).", "The strongest bonds, judged by their lengths, form layers, and the shortest contact between those is Zn–Cl at 3.62 Å.", "The CaCl₂ in the mixture lies 10 meV per atom below a measured form, which is in space group Pnnm (COD 1011280).", "No moments survive from a start with parallel spins.", "The band gap is indirect, from the zone-boundary point k = (1, 0, 0) to Γ. The least direct gap lies at Γ. Here k is in the reciprocal axes of the conventional cell."]}, "run_times": {"relaxation_and_ground_state": ["The learned potential PET-MAD, first guess at the structure, which DFT may not use (9 atoms): 16 s on 4 vCPUs (AMD EPYC).", "r²SCAN+rVV10 single point, 2 runs (9 atoms, 40 k-points, spin-polarised): 8 s each on 4 vCPUs (AMD EPYC).", "r²SCAN+rVV10 relaxation, 2 runs (9 atoms): 4 s (160 k-points, 2 steps) and 11 s (40 k-points, 8 steps) on 16 vCPUs.", "r²SCAN+rVV10 relaxation, 2 runs (9 atoms, 24 k-points): 8 s (5 steps) and 15 s (6 steps) on 4 vCPUs.", "r²SCAN+rVV10 single point with band energies (9 atoms, 40 k-points, bands at 102 k-points): 10 s on 16 vCPUs (Intel Xeon).", "r²SCAN+rVV10 single point with band energies (9 atoms, 40 k-points, bands at 10 k-points): 7 s on 4 vCPUs (AMD EPYC).", "Together these used 11 vCPU-minutes."]}}